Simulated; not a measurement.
{"formula": "LaCuO3", "space_group": "Ama2", "property": "refractive index and optical absorption", "method": {"name": "r²SCAN by independent particles, moved to HSE06's gap, without excitons, local fields, phonons or spin–orbit coupling", "program": "dft"}, "notes": ["r²SCAN misplaces the f levels of La, so the transitions from or to them are unreliable.", "The onsets share the error of HSE06's gap. In our one test on a compound with trivalent Cu, Ag or Au, the mixed-valent AgO, HSE06's gap was a few tenths of an eV narrower than the measured one, though it often overstates other metals' gaps between d levels.", "Coordinates of k are in the reciprocal axes of the conventional cell.", "The remaining notes are on the crystal's structure and ground state.", "In our tests on oxides and fluorides of Cu or Ag that is beyond divalent, the gap in r²SCAN was typically 45 to 65% narrower than HSE06's, which may itself be too wide."], "caution": "Some of these results are doubtful; see the notes after them.", "values": {"refractive_index_at_long_wavelengths": 2.33, "electronic_permittivity": 5.41, "refractive_index_at_589_nm": 2.56, "refractive_index_at_589_nm_by_polarisation": {"along a": 2.89, "along b": 2.48, "along c": 2.27}, "birefringence_at_long_wavelengths": 0.426, "birefringence_at_589_nm": 0.617, "abbe_number": null, "onset_of_direct_absorption_at_1_per_μm_eV": 2.67, "onset_above_band_gap_eV": 0.24, "onset_of_direct_absorption_at_10_per_μm_eV": 2.9, "direct_absorption_at_589_nm_per_μm": 0, "efficiency_of_an_ideal_solar_cell_0.5_μm_thick_by_direct_absorption_percent": 8.3}, "structure": {"cell": {"a": 5.423, "b": 12.742, "c": 4.024}, "sites": [["La", "4b", 0.25, 0.1642, 0], ["Cu", "4b", 0.25, 0.4239, 0.1439], ["O", "4a", 0, 0, 0.8568], ["O", "8c", 0.0178, 0.3345, 0.9909]], "relaxed_in": "r²SCAN", "starting_structure": "a calculated one from the Alexandria database"}, "ground_state": {"method": "r²SCAN", "program": "dft", "energy_above_hull_meV_per_atom": 23, "magnetic_order": "none"}, "notes_on_the_results": {"notes": ["The shift to HSE06's gap, of 1.29 eV, is probably set by d or f levels. It would then be false for the other transitions, and this spectrum far from the real one.", "Every transition is moved up by 1.29 eV, which makes the least direct gap 2.67 eV, as in HSE06. The band gap in HSE06 is 2.43 eV, and without phonons nothing is absorbed between the two.", "The transition across r²SCAN's least direct gap, at a point near k = (0.4, 0, 0), is weak: its Kane energy 2|p|²/m is 0.11 eV, as a mean over polarisations (0.23 along a, 0.06 along b and 0.03 along c). That is summed over the 2 transitions within about 0.03 eV of the lowest. The first transition at that point whose mean Kane energy is 1 eV or more lies 2.56 eV higher.", "The polarisations' onsets lie close together: their spread, from where one reaches 1 per μm to where all do, is 0.03 eV.", "Up to 10 eV, the mean ε₂, smoothed, has peaks of 6.5 at 3.7 eV, 4.9 at 5.0 eV and 3.4 at 8.4 eV.", "The mean index rises by 0.3212 from 656 to 486 nm, for an Abbe number of 4.9, which doesn't count, since the crystal absorbs at or near those wavelengths.", "Sunlight (AM1.5G) offers 7.1 mA/cm² above the band gap of 2.43 eV, of which a film 500 nm thick on a mirror, with no reflection at its front, absorbs 4.3 by direct transitions. With only the radiative loss of a perfect absorber with that gap, a film's efficiency would be 8.3%.", "If this gap lies between the filled and the empty d levels of Cu, HSE06 may overstate it, since in pyrite it sets such levels over 1 eV farther apart than GW does (Zhang and Jiang, 2021, Front. Chem. 9, 747972). The onsets would then be too high, and the index too low.", "In hindsight, the test on AgO probably shows no error of HSE06's.", "The remaining notes are on the crystal's structure and ground state.", "The crystal lies 23 meV per atom above another structure of this formula, a measured one (COD 1551940) in space group R-3c."], "on_the_method": {"known_error": "In our test on pyrite, in which so large a shift was set by d levels, this method put the edge of absorption over 1 eV too high."}}, "run_times": {"this_property": ["HSE06 single point with band energies (10 atoms, 135 k-points, bands at 10 k-points): 41 s on 16 vCPUs (AMD EPYC).", "r²SCAN single point with independent-particle optics, 2 runs (10 atoms, 144 k-points): 24 s (1 k-point for the optics, 38 empty bands) and 3.1 min (55 empty bands) on 4 vCPUs (AMD EPYC).", "Together these used 25 vCPU-minutes."]}}